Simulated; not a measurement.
{"formula": "PbEuZr2O6", "space_group": "Imm2", "property": "magnetic ground state among collinear orders", "method": {"name": "r²SCAN", "program": "dft", "known_error": "On compounds whose moments are Eu's in our tests, it told rightly whether a magnet has a net moment or is an antiferromagnet in 40 of 65, gave a net moment to 25 of the 51 antiferromagnets, and gave moments to all 6 that have no magnetic order. Its competing phases and elements may have used any of our builds. Put on one zero, their energies agreed within 0.13 meV per atom in nine of ten, but about one magnetic run in fifty ended in another state."}, "notes": ["The moments are spins alone, and a site's is that within a sphere whose radius is about 0.4 of its atom's shortest bond.", "The values with spin–orbit coupling rest on a further run, with no atom moved and the spins started along c. All the others leave it out.", "r²SCAN can make the volume of a compound of divalent Eu 5% too small.", "Going by its formulas, the lowest mixture of competing phases holds more trivalent Eu than the crystal does. r²SCAN binds that ion too weakly, and so puts the crystal too low against that mixture, by up to about 40 meV per atom.", "r²SCAN puts europium's filled 4f states too high, so the real gap may be much wider than r²SCAN's.", "With spin–orbit coupling a gap in r²SCAN is usually too narrow, so it needn't be nearer the real one than the gap without."], "caution": "Some of these results are doubtful; see the notes after them.", "structure": {"cell": {"a": 5.831, "b": 8.163, "c": 5.869}, "sites": [["Pb", "2a", 0, 0, 0], ["Eu", "2b", 0, 0.5, 0.036], ["Zr", "4d", 0, 0.251, 0.5214], ["O", "2a", 0, 0, 0.448], ["O", "2b", 0, 0.5, 0.616], ["O", "8e", 0.248, 0.2991, 0.2708]], "relaxed_in": "r²SCAN", "starting_structure": "a calculated one, made by putting other elements into a structure from the Materials Project or the Crystallography Open Database and relaxing it with the learned potential PET-OMat"}, "values": {"magnetic_order": "ferromagnetic", "kind_of_order_is_decided_in_this_method": true, "net_moment_μB_per_formula_unit": 7.0, "magnetisation_T": 0.58, "site_moments_μB": {"Eu": 6.69}, "with_spin_orbit": {"sizes_of_spin_moments_μB": {"Eu": 6.65}, "net_spin_moment_μB_per_formula_unit": 6.97}, "without_it_on_the_same_k_points": {"sizes_of_spin_moments_μB": {"Eu": 6.69}, "net_spin_moment_μB_per_formula_unit": 7.0}, "list_of_orders": [{"order": "parallel spins", "energy_meV_per_magnetic_atom": 0}, {"order": "spins opposed in half of the Eu–Eu pairs at 5.81 Å, all at 5.83 Å and none at 5.87 Å", "energy_meV_per_magnetic_atom": 1.8}, {"order": "spins opposed in half of the Eu–Eu pairs at 5.81 Å, none at 5.83 Å and all at 5.87 Å", "energy_meV_per_magnetic_atom": 1.9}, {"order": "spins opposed in all of the Eu–Eu pairs at 5.81 Å, none at 5.83 Å and none at 5.87 Å", "energy_meV_per_magnetic_atom": 2.8}]}, "ground_state": {"method": "r²SCAN", "program": "dft", "energy_above_hull_meV_per_atom": 52}, "notes_on_the_results": {"notes": ["By their coarse meshes of k-points, the list's energies can be several meV off.", "The pairs that O bridges at over 140° are Eu–O–Eu at 5.81 Å (170°) and 5.83 Å (160°).", "This is the lowest state found from five collinear starts. The list's distances and energies, per Eu, are from rougher runs with fewer k-points, on the structure relaxed from parallel spins. With the full k-points, and relaxed only where that promised a gain, the best other state lies 1.8 meV per Eu higher. The list leaves out further states, from +2.8 up."]}}